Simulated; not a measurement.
{"material": "amorphous SiO₂/largely crystalline HfO₂ with an oxide layer of 75% Ce and 25% Gd", "family": "dipole layers between amorphous silica and largely crystalline hafnia", "design": {"dopant": "Ce", "codopant": "Gd", "share": 25}, "added_cations_1e14_per_cm2": {"Ce": 5.44, "Gd": 1.81}, "method": "Learned potentials made this structure. NEP89 quenched the two films, and PET-MAD relaxed them, and then, with every mass set to 25 u, melted the middle of the stack at 5000 K, held it at 3200 K for 4.5 ps, cooled it to 1400 K in 9 ps and then to 100 K, and relaxed it. r²SCAN in VASP at 420 eV (PAW, Γ point, dipole correction) then relaxed it for up to 12 steps, towards 0.12 eV/Å. Atoms tagged 0 stayed where the potentials put them, and those tagged 2 moved as one body. A threshold shift is the vacuum step of a blank, which is the same stack with a layer of HfO₂, less this stack's. The learned potential is poor for open 4f shells, so it melted Y in place of Gd, and only the DFT relaxation tells the two apart. There Gd is trivalent, with its 4f electrons held in the core, so their levels are left out of the gap. Our DFT code has no PAW file of Eu, Gd or Yb with 4f in the core, so VASP calculated these cells. The undoped ones are our DFT code's.", "check_against_measurements": "This method missed its check: for six elements, differences between mean shifts were 0.32 V off, where 0.25 was allowed and predicting no change gives 0.44. That supports a large change's direction, and not its size. The other quantities are unchecked. No measured shift was compared for Ce. Measured with Gd alone, in other stacks: about −0.35 V from a cap of unknown dose, though +0.11 V without the gate's silicon overlayer (Caraveo-Frescas et al., Applied Physics Letters, 2012).", "limits": "There is no silicon channel, gate metal or fixed charge, and the layer was put at the interface by hand. The potentials have no explicit long-range electrostatics. PET-MAD's energies favour large dipoles more than r²SCAN's do, so it probably exaggerates differences between layers. The slab's free faces can set its gap. The melt's height is fixed by an assumed volume for each oxide, which the added thickness mostly repeats.", "note": "This is one small glass. Its step scatters from glass to glass by 0.6 to 1.2 V, depending on the layer, so only the mean of many is a prediction. A state's shares are of its weight inside VASP's PAW spheres, and another division would give other shares.", "zero_of_the_shifts": "The blank only adds HfO₂ to HfO₂, which should shift nothing, yet its vacuum step lies 0.26 ± 0.05 V from that of the stack with no layer, for an unknown cause. So the zero of these shifts is unsure by about that much, and those from the blank were mostly more negative than the measured ones.", "threshold_shift_of_all_cells_V": {"mean": -0.508, "standard_error": 0.065, "cells": 121, "mean_from_the_stack_with_no_layer": -0.233}, "r2SCAN": {"vacuum_step_hafnia_less_silica_eV": -0.392, "slab_gap_eV": 0.629, "highest_filled_state_shares": {"Si": 0.0, "O": 0.94, "Hf": 0.06, "Gd": 0.0, "Ce": 0.0}, "lowest_empty_state_shares": {"Si": 0.0, "O": 0.01, "Hf": 0.0, "Gd": 0.0, "Ce": 0.99}, "threshold_shift_V": -1.004, "largest_force_left_eV_per_angstrom": 0.098, "dopants": {"Ce": {"effective_coordination_number": 5.21, "oxygen_bond_angstrom": 2.249, "share_of_its_oxygens_on_Si": 0.52, "share_of_its_oxygens_on_Hf": 0.44}, "Gd": {"effective_coordination_number": 5.49, "oxygen_bond_angstrom": 2.302, "share_of_its_oxygens_on_Si": 0.22, "share_of_its_oxygens_on_Hf": 0.78}}, "Si_O_Si_bridges": 41, "oxygens_on_one_Si": 14, "O_O_bonds": 0}, "structure_from_the_learned_potentials": {"cell_angstrom": [10.5, 10.5, 29.0], "elements": "Si O O Si O O O O O O O O O O Si O O O O Si O Si O Si O O O Si O O Si O Si Si O O O O O Si O O Si Si Si Si Si O O O O O O Si Si O O O Si Si Si Si O O O O O O Si Si O O O O Hf O O Hf Hf O O Hf O O O O O Hf Hf O O Hf Hf O O Hf O O O O O Hf O O O Hf Hf Hf O O Hf O O O Hf O O O O O O O O Hf O Hf Hf Hf Hf O O O O O O O O Hf Hf Hf Hf O O O O Gd O Ce O O O Gd O O O Ce O Ce O Ce O Ce O Ce O O O", "tags": "10011111001101001000000010101101100110010001010000011001001111001111100122122122222111111222112121112121222112121222112211221121211122121222111111111111111111111111111", "positions_angstrom": [[5.785, 5.851, 9.621], [6.033, 1.217, 6.101], [3.886, 8.082, 8.417], [1.32, 5.511, 12.973], [0.819, 3.99, 13.184], [0.699, 6.279, 11.678], [9.926, 0.609, 9.696], [6.805, 7.128, 9.575], [4.447, 2.524, 7.827], [1.002, 2.716, 5.064], [2.04, 5.742, 18.463], [9.335, 4.903, 15.311], [8.086, 0.843, 7.786], [1.4, 7.744, 9.53], [3.244, 1.565, 8.357], [6.092, 9.52, 7.633], [9.761, 2.516, 15.944], [9.304, 9.105, 7.836], [6.905, 5.936, 5.829], [1.547, 9.244, 5.668], [5.449, 5.414, 8.08], [9.769, 4.477, 8.296], [0.288, 3.91, 7.196], [2.596, 6.413, 5.791], [5.414, 6.131, 12.839], [10.462, 9.365, 5.388], [7.858, 9.574, 9.778], [6.982, 0.121, 6.803], [0.932, 6.474, 14.233], [4.369, 6.156, 10.405], [2.14, 1.703, 5.679], [5.025, 9.918, 12.615], [4.027, 6.378, 11.977], [4.805, 9.402, 8.604], [7.857, 9.764, 5.735], [9.129, 3.398, 9.316], [3.484, 7.884, 12.187], [8.753, 5.523, 7.606], [1.642, 5.239, 5.193], [2.557, 1.375, 11.243], [5.622, 3.816, 5.928], [9.032, 7.354, 5.772], [8.516, 5.862, 6.042], [10.383, 4.031, 16.149], [4.952, 2.414, 6.277], [7.845, 8.064, 10.402], [9.152, 8.893, 6.2], [4.192, 6.049, 5.771], [2.104, 0.169, 5.127], [2.278, 7.878, 5.086], [9.487, 4.816, 5.181], [2.796, 2.046, 9.803], [9.35, 7.518, 10.419], [5.515, 5.344, 6.444], [2.284, 7.912, 8.168], [5.307, 9.591, 10.13], [2.138, 6.531, 7.346], [2.01, 1.713, 7.315], [8.895, 10.334, 8.782], [3.455, 9.478, 12.318], [0.278, 6.747, 10.198], [6.717, 5.16, 12.336], [3.814, 0.082, 8.195], [1.738, 9.137, 7.271], [0.151, 5.46, 9.269], [1.037, 1.611, 11.733], [7.128, 8.561, 11.806], [2.836, 10.263, 11.053], [6.237, 9.923, 11.441], [0.465, 4.179, 5.606], [3.65, 2.209, 5.329], [3.592, 1.973, 12.343], [7.298, 10.095, 23.87], [2.051, 3.084, 23.887], [1.832, 8.196, 19.642], [2.051, 10.088, 23.875], [4.494, 6.581, 23.936], [5.945, 8.473, 19.304], [5.923, 3.084, 22.396], [9.738, 3.088, 23.933], [7.298, 3.091, 23.863], [0.678, 10.089, 22.403], [9.74, 6.591, 23.927], [3.758, 7.852, 19.303], [4.886, 0.347, 15.328], [4.329, 3.972, 18.412], [0.391, 1.231, 18.387], [9.169, 2.005, 17.95], [0.369, 4.967, 19.471], [2.05, 6.591, 23.886], [4.494, 3.079, 23.931], [0.68, 3.09, 22.412], [7.401, 4.421, 19.796], [0.672, 6.756, 20.342], [10.063, 4.838, 22.118], [6.726, 0.045, 16.286], [2.087, 8.336, 21.923], [9.559, 7.266, 16.641], [5.814, 10.237, 20.31], [5.987, 2.996, 20.244], [7.335, 8.338, 21.918], [2.961, 10.22, 15.457], [10.061, 8.34, 22.112], [5.736, 7.151, 17.597], [2.09, 4.841, 21.93], [8.593, 8.339, 23.5], [3.342, 1.331, 23.508], [1.79, 1.393, 19.754], [8.736, 2.992, 19.624], [7.336, 4.846, 21.914], [5.51, 1.342, 19.144], [4.494, 10.081, 23.934], [1.237, 10.023, 20.243], [9.74, 10.089, 23.926], [8.59, 1.339, 23.497], [7.334, 1.339, 21.912], [1.167, 8.463, 17.75], [1.023, 0.037, 15.804], [10.062, 1.342, 22.113], [4.807, 1.332, 22.112], [5.59, 10.012, 17.88], [7.123, 4.678, 17.774], [4.812, 4.835, 22.121], [3.342, 8.331, 23.509], [7.098, 1.585, 14.902], [7.907, 6.64, 17.641], [8.59, 4.838, 23.5], [10.156, 9.347, 16.589], [5.924, 10.085, 22.401], [3.842, 5.76, 16.492], [3.51, 1.417, 18.744], [1.437, 4.341, 15.893], [2.086, 1.344, 21.924], [4.81, 8.332, 22.118], [5.898, 6.325, 20.012], [7.3, 6.59, 23.88], [10.209, 4.059, 17.761], [0.681, 6.589, 22.409], [5.929, 6.585, 22.406], [3.346, 4.832, 23.514], [4.291, 5.942, 18.533], [6.864, 0.889, 11.684], [8.923, 5.766, 19.276], [1.008, 3.2, 20.242], [6.702, 3.766, 13.157], [1.834, 6.693, 16.298], [2.569, 9.998, 13.559], [8.979, 7.058, 14.356], [7.78, 8.287, 18.712], [7.134, 6.05, 15.525], [8.051, 5.999, 12.638], [5.313, 7.304, 15.426], [6.913, 1.83, 17.722], [3.305, 8.284, 15.705], [6.956, 8.752, 15.483], [0.809, 1.953, 13.948], [5.144, 3.416, 15.336], [5.422, 1.786, 13.539], [9.748, 8.917, 14.675], [7.225, 3.8, 15.613], [2.937, 5.419, 12.667], [9.196, 2.099, 11.062], [8.716, 0.108, 17.114], [3.424, 3.402, 16.63], [2.719, 1.908, 15.184], [6.504, 4.842, 10.716], [9.361, 1.916, 13.068]]}, "structure_after_r2SCAN": {"cell_angstrom": [10.5, 10.5, 29.0], "elements": "Si O O Si O O O O O O O O O O Si O O O O Si O Si O Si O O O Si O O Si O Si Si O O O O O Si O O Si Si Si Si Si O O O O O O Si Si O O O Si Si Si Si O O O O O O Si Si O O O O Hf O O Hf Hf O O Hf O O O O O Hf Hf O O Hf Hf O O Hf O O O O O Hf O O O Hf Hf Hf O O Hf O O O Hf O O O O O O O O Hf O Hf Hf Hf Hf O O O O O O O O Hf Hf Hf Hf O O O O Gd O Ce O O O Gd O O O Ce O Ce O Ce O Ce O Ce O O O", "tags": "10011111001101001000000010101101100110010001010000011001001111001111100122122122222111111222112121112121222112121222112211221121211122121222111111111111111111111111111", "positions_angstrom": [[5.755, 5.867, 9.607], [6.033, 1.217, 6.101], [3.886, 8.082, 8.417], [1.26, 5.498, 12.905], [0.698, 3.992, 13.036], [0.668, 6.341, 11.651], [9.922, 0.604, 9.707], [6.771, 7.144, 9.569], [4.447, 2.524, 7.827], [1.002, 2.716, 5.064], [2.076, 5.676, 18.309], [9.358, 5.004, 15.346], [8.086, 0.843, 7.786], [1.392, 7.758, 9.52], [3.244, 1.565, 8.357], [6.092, 9.52, 7.633], [9.702, 2.559, 15.845], [9.304, 9.105, 7.836], [6.905, 5.936, 5.829], [1.547, 9.244, 5.668], [5.449, 5.414, 8.08], [9.769, 4.477, 8.296], [0.288, 3.91, 7.196], [2.596, 6.413, 5.791], [5.403, 6.09, 12.814], [10.462, 9.365, 5.388], [7.842, 9.584, 9.772], [6.982, 0.121, 6.803], [0.886, 6.465, 14.167], [4.338, 6.167, 10.394], [2.14, 1.703, 5.679], [5.062, 9.954, 12.589], [4.006, 6.373, 11.967], [4.805, 9.402, 8.604], [7.857, 9.764, 5.735], [9.132, 3.39, 9.313], [3.535, 7.894, 12.244], [8.753, 5.523, 7.606], [1.642, 5.239, 5.193], [2.57, 1.377, 11.233], [5.622, 3.816, 5.928], [9.032, 7.354, 5.772], [8.516, 5.862, 6.042], [10.395, 4.038, 16.077], [4.952, 2.414, 6.277], [7.832, 8.065, 10.381], [9.152, 8.893, 6.2], [4.192, 6.049, 5.771], [2.104, 0.169, 5.127], [2.278, 7.878, 5.086], [9.487, 4.816, 5.181], [2.781, 2.054, 9.794], [9.332, 7.526, 10.349], [5.515, 5.344, 6.444], [2.284, 7.912, 8.168], [5.308, 9.587, 10.128], [2.138, 6.531, 7.346], [2.01, 1.713, 7.315], [8.89, 10.337, 8.782], [3.492, 9.497, 12.333], [0.263, 6.765, 10.161], [6.732, 5.17, 12.278], [3.814, 0.082, 8.195], [1.738, 9.137, 7.271], [0.155, 5.451, 9.268], [1.052, 1.606, 11.732], [7.144, 8.575, 11.798], [2.848, 10.262, 11.063], [6.268, 9.946, 11.405], [0.465, 4.179, 5.606], [3.65, 2.209, 5.329], [3.616, 2.006, 12.3], [7.344, 10.11, 23.695], [2.096, 3.099, 23.712], [1.883, 8.231, 19.548], [2.096, 10.104, 23.7], [4.539, 6.596, 23.761], [5.961, 8.5, 19.159], [5.968, 3.1, 22.221], [9.783, 3.103, 23.758], [7.343, 3.107, 23.688], [0.723, 10.105, 22.228], [9.785, 6.607, 23.752], [3.793, 7.856, 19.151], [4.928, 0.364, 15.232], [4.43, 4.018, 18.261], [0.385, 1.199, 18.262], [9.187, 2.02, 17.866], [0.399, 4.97, 19.377], [2.096, 6.607, 23.711], [4.54, 3.094, 23.756], [0.725, 3.106, 22.237], [7.413, 4.456, 19.65], [0.721, 6.778, 20.172], [10.109, 4.854, 21.943], [6.765, 0.071, 16.202], [2.132, 8.352, 21.748], [9.589, 7.388, 16.545], [5.85, 10.253, 20.145], [6.03, 3.014, 20.078], [7.38, 8.354, 21.743], [3.02, 10.26, 15.487], [10.107, 8.356, 21.937], [5.776, 7.161, 17.444], [2.135, 4.857, 21.755], [8.638, 8.355, 23.325], [3.388, 1.347, 23.334], [1.808, 1.402, 19.613], [8.763, 3.046, 19.5], [7.382, 4.862, 21.739], [5.524, 1.362, 19.021], [4.539, 10.097, 23.759], [1.276, 10.041, 20.097], [9.785, 10.105, 23.751], [8.635, 1.354, 23.322], [7.379, 1.355, 21.737], [1.222, 8.532, 17.645], [1.067, 0.132, 15.722], [10.108, 1.358, 21.938], [4.852, 1.348, 21.937], [5.577, 10.015, 17.735], [7.186, 4.69, 17.606], [4.857, 4.851, 21.946], [3.388, 8.346, 23.334], [7.13, 1.618, 14.831], [7.954, 6.681, 17.511], [8.635, 4.854, 23.326], [10.206, 9.427, 16.522], [5.97, 10.1, 22.226], [3.86, 5.775, 16.344], [3.515, 1.446, 18.582], [1.444, 4.246, 15.706], [2.132, 1.359, 21.749], [4.856, 8.348, 21.943], [5.946, 6.328, 19.834], [7.345, 6.606, 23.705], [10.32, 4.01, 17.687], [0.726, 6.605, 22.234], [5.974, 6.601, 22.231], [3.391, 4.848, 23.339], [4.331, 5.988, 18.376], [6.893, 0.915, 11.641], [8.966, 5.778, 19.092], [1.045, 3.192, 20.087], [6.774, 3.772, 13.091], [1.811, 6.735, 16.21], [2.636, 10.041, 13.585], [9.0, 7.161, 14.265], [7.79, 8.318, 18.568], [7.183, 6.114, 15.392], [8.05, 6.039, 12.556], [5.328, 7.373, 15.256], [6.924, 1.823, 17.617], [3.31, 8.324, 15.649], [7.021, 8.8, 15.35], [0.849, 1.943, 13.972], [5.18, 3.42, 15.209], [5.456, 1.79, 13.482], [9.832, 9.002, 14.598], [7.274, 3.857, 15.492], [2.889, 5.424, 12.633], [9.301, 2.119, 11.086], [8.729, 0.138, 17.0], [3.459, 3.466, 16.515], [2.776, 1.914, 15.121], [6.477, 4.842, 10.677], [9.417, 1.786, 13.088]]}, "run_times": ["melt and quench of 2 cells with the learned potential PET-MAD, 64 runs (167 atoms): 2,707 to 6,148 s each on 4 vCPUs (AMD EPYC, Intel Xeon).", "r²SCAN relaxation in VASP, 127 runs (167 atoms): 1,610 to 22,745 s each on 16 vCPUs (AMD EPYC, Intel Xeon).", "HSE06 single point in VASP, 4 runs (167 atoms): 1,684 to 2,945 s each on 16 vCPUs (AMD EPYC, Intel Xeon).", "r²SCAN relaxation in VASP, with no result as it passed its time limit: 24,004 s on 16 vCPUs (Intel Xeon)."]}